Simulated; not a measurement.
{"formula": "InAlSb2", "space_group": "R3m", "property": "point defect", "of": {"defect": "Mg on Al's site"}, "method": {"name": "r²SCAN+rVV10 supercell at one k-point, searched from several starting structures in PBEsol, corrected for its size, and set against HSE06's band edges", "program": "VASP 6.6.1, with our DFT code for the band edges and the permittivity, and pydefect 0.10.1 for the correction", "known_error": "Twenty-four acceptors' levels were 0.26 eV from measured ones on average, and mostly too deep; formation energies were 0.5 eV off for Schottky and Frenkel pairs, nearly all in halides, and a like calculation of neutral oxygen vacancies was 0.8 eV off."}, "notes": ["Charges from +1 to −1 were calculated, in a supercell of 48 atoms whose images lie 11.9 Å apart. There, at one mean-value k-point, away from Γ, VASP relaxed eight defect structures with PBEsol, and then, with r²SCAN+rVV10, the best at each charge that the defect held. A relaxation stops, often at its first step in the second functional, once it is predicted to gain under 4 meV more in the first or 8 meV in the second, and that gain is counted. One that runs out of steps may have up to 50 meV left. The size correction (after Kumagai and Oba) uses a static permittivity of 13.6 to 13.7 by axis.", "Only the nearest neighbours are listed, so longer bonds may be left out.", "The remaining notes are on the crystal's structure and ground state.", "Without spin–orbit coupling, a narrow gap in r²SCAN+rVV10 of a compound of Sb, Te, Hg or Tl can be too wide as well as too narrow.", "With spin–orbit coupling a gap in r²SCAN+rVV10 is usually too narrow, so it needn't be nearer the real one than the gap without."], "values": {"host_band_gap_eV": 1.16, "stable_charges": [0, -1], "transition_levels": [{"charges": "0/-1", "above_valence_band_eV": 0.03, "below_conduction_band_eV": 1.13, "kind": "shallow acceptor"}], "formation_energy_with_fermi_level_at_valence_band_top_eV": {"0": 0.52, "-1": 0.54}, "formation_energy_with_fermi_level_in_mid_gap_eV": -0.04, "growth_for_these_energies": {"favours_the_defect": "most", "chemical_potentials_from_elements_at_0_K_eV": {"Mg": -0.82, "Al": -0.47}, "in_equilibrium_with": ["the phases into which the crystal would decompose, in its place", "elemental Sb", "solid AlSb from the Materials Project", "solid Mg₃Sb₂ from the Materials Project"]}}, "structure": {"cell": {"a": 4.48, "c": 21.959}, "sites": [["In", "3a", 0, 0, 0], ["Al", "3a", 0, 0, 0.4989], ["Sb", "3a", 0, 0, 0.1285], ["Sb", "3a", 0, 0, 0.6199]], "relaxed_in": "r²SCAN+rVV10", "starting_structure": "a calculated one from the Alexandria database"}, "ground_state": {"method": "r²SCAN+rVV10", "program": "our DFT code", "energy_above_hull_meV_per_atom": 15, "magnetic_order": "none"}, "notes_on_the_results": {"notes": ["Aligned by the mean electrostatic potential, HSE06's valence-band top lies 0.16 eV below r²SCAN+rVV10's, and its conduction-band bottom 0.07 eV above r²SCAN+rVV10's, whose gap is 0.93 eV with the supercell's settings. These values leave out spin–orbit coupling, which narrows the ground state's gap by 0.22 eV. Unless it is said below, a deep level stays put while those edges move, so its depth changes by that edge's shift.", "The level (0/−1) is shallow: no deeper state of its hole was found by a search that began in PBEsol, and a hydrogen-like model with a calculated band mass of 0.38 free-electron masses binds it by roughly 0.027 eV.", "At a charge of −1, it has 4 Sb at 2.76 to 2.79 Å, where Al had 4 Sb at 2.66 to 2.71 Å.", "These energies put the crystal 14 meV per atom above its competing phases of other formulas, which is within the functional's error, so it is taken as level with them, which narrows the chemical potentials' range or fixes them.", "With the Fermi level less than 0.62 eV below the conduction-band bottom its energy is below zero, so it would form until it had pushed the Fermi level back.", "The remaining notes are on the crystal's structure and ground state.", "The crystal lies 15 meV per atom above another structure of this formula, one from Alexandria in space group I-42d."]}, "run_times": {"this_property": ["Our DFT code, r²SCAN single point, 2 runs (4 atoms): 4 s (108 k-points) and 7 s (338 k-points) on 4 vCPUs (AMD EPYC).", "Our DFT code, r²SCAN single point with band energies, 3 runs (4 atoms, 196 k-points): from 6 s (bands at 3 k-points) to 10 s (bands at 98 k-points) on 4 vCPUs (AMD EPYC), summing to 25 s.", "Our DFT code, HSE06 single point (4 atoms, 108 k-points): 15 s on 16 vCPUs (AMD EPYC).", "Our DFT code, r²SCAN DFPT Γ-point phonons, permittivity and Born charges with their ground state (4 atoms, 196 k-points, 9×9×9 k-mesh for the density and further k-points of its own for the field's response): 57 s on 16 vCPUs (AMD EPYC).", "pydefect, finite-size charge corrections, 7 runs: 2 to 3 s each on 4 vCPUs (Intel Xeon), summing to 15 s.", "Its runs, timed or not, include those on the perfect crystal, and any on an element, but not those behind its hull of competing phases."]}}